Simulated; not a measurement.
{"formula": "BaGeP", "space_group": "Pmma", "property": "orbital make-up of the electronic states", "method": {"name": "r²SCAN+rVV10, with Löwdin's projections of the states", "program": "our DFT code", "known_error": "In our tests on 61 crystals, our DFT code and VASP agreed within 0.05 eV on a centre and 1 point on a share nine times in ten, but another choice of orbitals often changes a share by 10 to 60% of itself, and typically moves a centre by 0.1 eV, or by 0.3 for an early metal's d and 0.7 for a metal's p."}, "notes": ["Our DFT code projects the states on free atoms' orbitals, made orthogonal by Löwdin's method, and our own script averages over energy, so counts and shares are approximate.", "A shell's centre is the mean energy of the middle 80% of its filled states, over all its element's atoms, and its marks are the means around their 10% and 90% points. Its count includes its share of the bonds, so a formally empty shell has one too.", "Energies are from the Fermi level, and states are counted down to −17 eV. A shell may have gaps between its marks, so its centre is a mean and needn't be a level. Weight in a distant band can pull a mark far out, and the centre too.", "Densities of states are of both spins, and are converged to about 5%, except beside narrow peaks and in dips. Those at the Fermi level are averaged over about 0.1 eV, so beside a steep edge they take in its tail.", "The rest of the states lies in shells that aren't named, such as most elements' outer s, or in no orbital, as between the atoms. Most metals' empty p shells aren't projected on, so their neighbours' counts and shares take in part of that weight.", "The empty d shell of Ba is projected on for the shares, and not for the counts.", "The d shell of Ba is wide enough to take in part of the neighbours' states, so its weight at the Fermi level can be too high.", "These states are calculated without spin–orbit coupling, which would split Ba 5p."], "values": {"filled_shells": {"Ba 5p": {"electrons_per_atom": 6.0, "centre_eV": -13.3, "lower_mark_eV": -13.6, "upper_mark_eV": -12.4}, "Ge 4s": {"electrons_per_atom": 1.5, "centre_eV": -8.36, "lower_mark_eV": -11.4, "upper_mark_eV": -3.0}, "Ge 4p": {"electrons_per_atom": 2.8, "centre_eV": null, "lower_mark_eV": null, "upper_mark_eV": -0.7}, "P 3p": {"electrons_per_atom": 4.2, "centre_eV": -2.01, "lower_mark_eV": -5.3, "upper_mark_eV": -0.7}}, "states_at_the_fermi_level_per_eV_per_atom": 0.35, "mean_states_per_eV_per_atom_in_ranges_from_the_fermi_level": {"−1.5 to 0 eV": 0.59, "−0.3 to 0 eV": 0.34, "0 to 0.3 eV": 0.37, "0 to 1.5 eV": 0.27}, "shares_at_the_fermi_level_percent": {"P 3p": 37, "Ge 4p": 34, "Ba 5d": 22, "Ge 4s": 3, "the rest": 5}, "states_at_the_fermi_level_per_eV_per_atom_of_its_element": {"Ba 5d": 0.23, "Ge 4s": 0.031, "Ge 4p": 0.35, "P 3p": 0.38}}, "structure": {"cell": {"a": 4.937, "b": 4.24, "c": 8.064}, "sites": [["Ba", "2e", 0.25, 0, 0.208], ["Ge", "2f", 0.25, 0.5, 0.5652], ["P", "2f", 0.25, 0.5, 0.8409]], "relaxed_in": "r²SCAN+rVV10", "starting_structure": "a calculated one from the Alexandria database"}, "ground_state": {"method": "r²SCAN+rVV10", "program": "our DFT code", "energy_above_hull_meV_per_atom": 123, "magnetic_order": "none"}, "notes_on_the_results": {"notes": ["Part of Ge 4p lies far down, among the s bands, which pull its lower mark down to −9.2 eV, and can pull its centre too, which comes out at −3.16 eV, so neither is given as a value.", "Within 1.5 eV of the Fermi level the density of states, per eV and atom and averaged over about 0.1 eV, is highest (0.85) at −1.10 eV. It stays above half of that from −2.98 to −0.53 eV, which reaches beyond those 1.5 eV. Within 1.5 eV of the Fermi level it is lowest (0.22) at +0.85 eV."]}, "run_times": {"this_property": ["Our DFT code, r²SCAN+rVV10 single point with density of states, 2 runs (6 atoms, 315 k-points, 1,664-point k-mesh for the density of states): 17 to 22 s each on 16 vCPUs (Intel Xeon).", "Of these, the runs added for the analysis of the shells (methods run: r²SCAN+rVV10) used 4.5 vCPU-minutes.", "Of these, the runs added for the analysis of the Fermi level (methods run: r²SCAN+rVV10) used 5.9 vCPU-minutes.", "A calculation may also rest on runs that weren't added for it."]}}